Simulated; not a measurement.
{"formula": "K2C6O4Br2·2H2O", "space_group": "P2_1/c", "property": "refractive index and optical absorption", "method": {"name": "r²SCAN+rVV10 by independent particles, moved to HSE06's gap, without excitons, local fields, phonons or spin–orbit coupling", "program": "dft", "known_error": "In our tests on 54 crystals with direct gaps over 1.2 eV, it missed the refractive index measured below the gap by 3% on average, while Abbe numbers were about a quarter too high, and absorption near the edge was often only half the measured."}, "notes": ["Local fields, which are strong in a molecule or a molecular ion, would lower the index most along its bonds, and can halve the birefringence, though they hardly changed a carbonate's.", "The onsets share the error of HSE06's gap. In our tests on 150 semiconductors to which it gave 1 to 4 eV, HSE06 missed the measured gap by 0.3 eV on average, and was up to about 1 eV too narrow in ionic ones.", "Coordinates of k are in the reciprocal axes of the conventional cell.", "The remaining notes are on the crystal's structure and ground state.", "The gap in r²SCAN+rVV10 is typically 20 to 30% too narrow, by our tests."], "caution": "The crystal's structure or ground state is in some doubt; see the notes after the results.", "structure": {"cell": {"a": 3.736, "b": 9.325, "c": 14.995, "beta": 99.22}, "sites": [["K", "4e", 0.1256, 0.1682, 0.2947], ["H", "4e", 0.4891, 0.0642, 0.7529], ["H", "4e", 0.3929, 0.1274, 0.6565], ["C", "4e", 0.3722, 0.6442, 0.4965], ["C", "4e", 0.3751, 0.568, 0.5766], ["C", "4e", 0.4888, 0.5884, 0.419], ["O", "4e", 0.2762, 0.6183, 0.6465], ["O", "4e", 0.3376, 0.048, 0.6938], ["O", "4e", 0.4903, 0.6546, 0.3469], ["Br", "4e", 0.2241, 0.6613, 0.9945]], "relaxed_in": "r²SCAN+rVV10", "starting_structure": "a measured one from the Crystallography Open Database"}, "values": {"refractive_index_at_long_wavelengths": 1.88, "electronic_permittivity": 3.53, "refractive_index_at_589_nm": 2.04, "refractive_index_at_589_nm_by_polarisation": {"at 26° from a": 1.78, "along b": 1.92, "at 16° from c": 2.38}, "birefringence_at_long_wavelengths": 0.478, "birefringence_at_589_nm": 0.599, "abbe_number": null, "onset_of_direct_absorption_at_1_per_μm_eV": 2.3, "onset_above_band_gap_eV": 0.02, "onset_of_direct_absorption_at_10_per_μm_eV": 3.02, "direct_absorption_at_589_nm_per_μm": 0, "efficiency_of_an_ideal_solar_cell_0.5_μm_thick_by_direct_absorption_percent": 13.7}, "ground_state": {"method": "r²SCAN+rVV10", "program": "dft", "energy_above_hull_meV_per_atom": 252, "magnetic_order": "none"}, "notes_on_the_results": {"notes": ["Every transition is moved up by 0.75 eV, which makes the least direct gap 2.30 eV, as in HSE06. The band gap in HSE06 is 2.28 eV, and without phonons nothing is absorbed between the two.", "The transition across r²SCAN+rVV10's least direct gap, at a point near k = (0.08, 0.44, −0.25), is weak: its Kane energy 2|p|²/m is 0.03 eV, as a mean over polarisations. Several states lie at each end, and the Kane energy is summed over those at one end. The first transition at that point whose mean Kane energy is 1 eV or more lies 0.90 eV higher.", "Some polarisation reaches 1 per μm at 2.30 eV, and each has done so by 3.51 eV. But they don't all reach it at once until 4.72 eV.", "Up to 9 eV, the mean ε₂, smoothed, has 5 peaks, of which the lowest in energy and the most prominent are 0.76 at 2.4 eV, 2.9 at 3.2 eV, 5.0 at 6.0 eV and 1.4 at 7.8 eV.", "The mean index doesn't rise from 656 nm to 486, where it is 1.99 and 1.96, so it has no Abbe number.", "Sunlight (AM1.5G) offers 9.3 mA/cm² above the band gap of 2.28 eV, of which a film 500 nm thick on a mirror, with no reflection at its front, absorbs 7.6. With only the radiative loss of a perfect absorber with that gap, a film's efficiency would be 13.7%.", "The remaining notes are on the crystal's structure and ground state.", "Its volume ends 5% smaller than in the measured structure from which it began."]}, "run_times": {"this_property": ["HSE06 single point with band energies (40 atoms, 24 k-points, bands at 6 k-points): 35 s on 32 vCPUs (AMD EPYC).", "r²SCAN+rVV10 single point with independent-particle optics, 2 runs (40 atoms, 32 k-points): 22 s (1 k-point for the optics, 56 empty bands) and 16 min (113 empty bands) on 16 vCPUs (AMD EPYC).", "Together these used 4.7 vCPU-hours."]}}